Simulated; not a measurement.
{"formula": "NaH3Se2O6", "space_group": "P2_1/c", "property": "the gap, split-off energies, and Rashba and valley splittings of an insulator", "method": {"name": "a study of the band edges with spin–orbit coupling, starting from the crystal as relaxed in r²SCAN", "program": "dft", "settings": {"functional": "r2SCAN"}, "run_in": "r²SCAN with spin–orbit coupling", "as_run": ["The DFT code calculated the crystal again in r²SCAN with spin–orbit coupling, self-consistently and with no atom moved."], "in_general": "The DFT code finds the band edges self-consistently with spin–orbit coupling, on the ground state's structure. A Rashba or other linear coefficient is half the slope at which the spins' branches part, from where time reversal joins them. In r²SCAN, split-off energies lie typically 5% under the measurements in Carrier and Wei (arXiv:cond-mat/0403409). One giant Rashba splitting matches Sakano's photoemission (arXiv:1205.3005). The gaps are too narrow. The DFT code gives the levels and spins. Our own scripts take their differences and slopes, and take the crystal field out of a split-off energy by Hopfield's model.", "caveats": ["In the real crystal, each H lies in one of two places at random. Here a third of them lie midway between those places, and the rest in one of them."]}, "notes": ["The DFT code calculated the crystal again in r²SCAN with spin–orbit coupling, self-consistently and with no atom moved.", "The crystal has an inversion, which with time reversal keeps every level twofold, so no band's spins are split."], "values": {"band_gap_with_spin–orbit_coupling_in_r²SCAN_in_eV": 4.75, "split-off_energy_of_the_valence_edge_in_r²SCAN_in_eV": null, "spin_splitting_at_the_valence_edge_in_r²SCAN_in_meV": 0, "linear_coefficient_of_the_valence_edge's_spin_splitting_in_r²SCAN_in_eV_Å": 0, "share_of_Rashba's_pattern_in_the_valence_edge's_spins_in_r²SCAN_in_%": 0, "share_of_the_valence_edge's_spins_on_one_axis_in_r²SCAN_in_%": null, "overall_share_of_the_valence_edge's_spins_on_one_axis_in_r²SCAN_in_%": null, "split-off_energy_of_the_conduction_edge_in_r²SCAN_in_eV": null, "spin_splitting_at_the_conduction_edge_in_r²SCAN_in_meV": 0, "linear_coefficient_of_the_conduction_edge's_spin_splitting_in_r²SCAN_in_eV_Å": 0, "share_of_Rashba's_pattern_in_the_conduction_edge's_spins_in_r²SCAN_in_%": 0, "share_of_the_conduction_edge's_spins_on_one_axis_in_r²SCAN_in_%": null, "overall_share_of_the_conduction_edge's_spins_on_one_axis_in_r²SCAN_in_%": null, "valley_splitting_of_the_valence_edge_in_r²SCAN_in_meV": 0}, "structure": {"cell": {"a": 5.804, "b": 4.853, "c": 11.564, "beta": 118.19}, "sites": [["Na", "2a", 0, 0, 0], ["H", "2b", 0.5, 0, 0], ["H", "4e", 0.2774, 0.0424, 0.6653], ["Se", "4e", 0.3274, 0.6195, 0.832], ["O", "4e", 0.1463, 0.7089, 0.1936], ["O", "4e", 0.332, 0.6741, 0.4531], ["O", "4e", 0.3519, 0.2099, 0.6415]], "relaxed_in": "r²SCAN", "starting_structure": "a calculated one from the Materials Cloud three-dimensional crystals database, as copied in the data set Massive Atomic Diversity"}, "notes_on_the_results": {"notes": ["Band gap with the coupling: 4.75 eV, indirect, from the zone-boundary point k = (0, 0.5, 0.5) to a point near k = (0.5, 0.21, 0), against 4.75 eV without it. Here k is in the reciprocal axes of the conventional cell.", "Without the coupling, neither edge is a threefold level that lies clear of the other bands, so no split-off energy is given."]}, "run_times": {"this_calculation": ["r²SCAN+SOC single point with band energies (24 atoms, 36 k-points, with a search for the band edges over many further k-points): 14 s on 16 vCPUs (AMD EPYC)."]}}